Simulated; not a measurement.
{"material": "amorphous SiO₂/largely crystalline HfO₂ with an oxide layer of 75% U and 25% Al", "family": "dipole layers between amorphous silica and largely crystalline hafnia", "design": {"dopant": "U", "codopant": "Al", "share": 25}, "added_cations_1e14_per_cm2": {"Al": 1.81, "U": 5.44}, "method": "Learned potentials made this structure. NEP89 quenched the two films, and PET-MAD relaxed them, and then, with every mass set to 25 u, melted the middle of the stack at 5000 K, held it at 3200 K for 4.5 ps, cooled it to 1400 K in 9 ps and then to 100 K, and relaxed it. r²SCAN at 500 eV (PAW, Γ point, dipole correction) then relaxed it for up to 12 steps, towards 0.12 eV/Å. Atoms tagged 0 stayed where the potentials put them, and those tagged 2 moved as one body. The undoped stacks' and crystalline oxides' values were calculated beforehand in the DFT code, with the same PAW files. A threshold shift is the vacuum step of a blank, which is the same stack with a layer of HfO₂, less this stack's.", "check_against_measurements": "This method missed its check: for six elements, differences between mean shifts were 0.32 V off, where 0.25 was allowed and predicting no change gives 0.44. That supports a large change's direction, and not its size. The other quantities are unchecked. Measured with Al alone, in other stacks: +40 mV for each 10¹⁴/cm² (Suarez-Segovia et al., IEEE Electron Device Letters), and +0.12 V for 0.56 nm of its oxide (Zheng et al., IEEE Transactions on Electron Devices, 2022). No measured shift was compared for U.", "limits": "There is no silicon channel, gate metal or fixed charge, and the layer was put at the interface by hand. The potentials have no explicit long-range electrostatics. PET-MAD's energies favour large dipoles more than r²SCAN's do, so it probably exaggerates differences between layers. The slab's free faces can set its gap. The melt's height is fixed by an assumed volume for each oxide, which the added thickness mostly repeats.", "note": "This is one small glass. Its step scatters from glass to glass by 0.6 to 1.2 V, depending on the layer, so only the mean of many is a prediction. A state's shares are as the DFT code divides it among the atoms, and another division would give other shares.", "zero_of_the_shifts": "The blank only adds HfO₂ to HfO₂, which should shift nothing, yet its vacuum step lies 0.26 ± 0.05 V from that of the stack with no layer, for an unknown cause. So the zero of these shifts is unsure by about that much, and those from the blank were mostly more negative than the measured ones. This layer's mean shift is negative from the blank and positive from the stack with no layer, so the calculation doesn't show which way it moves a threshold.", "threshold_shift_of_all_cells_V": {"mean": -0.113, "standard_error": 0.063, "cells": 118, "mean_from_the_stack_with_no_layer": 0.161}, "r2SCAN": {"vacuum_step_hafnia_less_silica_eV": -2.648, "slab_gap_eV": 1.188, "highest_filled_state_shares": {"O": 0.78, "Si": 0.01, "Hf": 0.01, "Al": 0.01, "U": 0.2}, "lowest_empty_state_shares": {"O": 0.13, "Si": 0.0, "Hf": 0.01, "Al": 0.0, "U": 0.86}, "threshold_shift_V": 1.226, "largest_force_left_eV_per_angstrom": 0.113, "dopants": {"Al": {"effective_coordination_number": 3.89, "oxygen_bond_angstrom": 1.755, "share_of_its_oxygens_on_Si": 0.62, "share_of_its_oxygens_on_Hf": 0.25}, "U": {"effective_coordination_number": 3.55, "oxygen_bond_angstrom": 1.944, "share_of_its_oxygens_on_Si": 0.12, "share_of_its_oxygens_on_Hf": 0.46}}, "Si_O_Si_bridges": 41, "oxygens_on_one_Si": 14, "O_O_bonds": 0}, "structure_from_the_learned_potentials": {"cell_angstrom": [10.5, 10.5, 30.0], "elements": "O O Si O O O O O O Si Si O Si Si Si O O O Si O O O Si O O O Si Si O O Si O O O Si O Si O O Si O O O O O Si O Si O Si Si O O Si Si Si O O O O O Si O O O O Si Si O O O O Hf Hf O Hf O O Hf O Hf O O Hf Hf O Hf O Hf O O O O O O Hf O O O O O Hf O Hf O O Hf Hf O O Hf O O O O O O O O O Hf O O O O Hf O O Hf Hf Hf O O Hf O Hf Hf O O O O O Hf O O O O O O O O Al U O U O O O O O U O O O Al O U O U U O O O", "tags": "10000100011111010100010000011110100100011101110110011100100100010010101011121212111122212122221111112211112121212221212212112212111122222222112211111111111111111111111111111", "positions_angstrom": [[5.407, 4.222, 10.151], [2.27, 1.735, 8.35], [4.449, 5.534, 6.153], [8.019, 7.15, 5.16], [8.524, 3.012, 6.384], [10.224, 5.233, 10.399], [5.318, 6.712, 5.412], [0.569, 9.319, 8.6], [6.514, 10.289, 7.65], [2.98, 0.813, 9.486], [2.846, 7.129, 12.143], [5.708, 8.536, 9.546], [1.371, 2.668, 11.058], [4.206, 1.444, 14.301], [6.81, 8.898, 8.468], [4.282, 5.857, 16.165], [5.598, 1.404, 5.787], [8.323, 9.062, 9.092], [6.651, 0.181, 6.052], [6.735, 7.722, 7.358], [9.37, 0.597, 7.804], [1.832, 5.732, 18.842], [8.494, 4.187, 7.497], [1.124, 5.967, 8.276], [9.398, 8.479, 6.851], [2.342, 7.92, 7.129], [1.857, 1.486, 6.762], [9.474, 3.797, 10.142], [4.448, 1.082, 10.091], [3.089, 6.216, 13.519], [9.76, 1.691, 15.784], [7.057, 4.287, 8.198], [6.44, 4.65, 12.565], [2.818, 5.676, 6.059], [5.484, 4.293, 8.542], [1.635, 3.006, 12.598], [4.62, 2.615, 6.285], [8.17, 0.663, 5.615], [8.886, 5.684, 7.081], [5.666, 8.362, 11.157], [0.008, 8.18, 14.722], [6.861, 7.415, 11.608], [1.88, 10.378, 6.53], [4.247, 7.692, 11.574], [10.267, 2.571, 10.821], [1.266, 5.41, 9.867], [4.791, 5.529, 7.748], [3.047, 5.732, 15.086], [5.793, 9.916, 11.669], [1.972, 9.331, 7.764], [1.638, 6.504, 6.809], [4.649, 7.881, 19.06], [2.698, 1.488, 14.91], [6.483, 3.699, 11.294], [9.27, 1.555, 6.48], [6.573, 7.714, 5.738], [2.101, 6.365, 10.892], [0.367, 1.914, 6.203], [4.869, 4.063, 5.553], [6.187, 2.136, 11.674], [4.868, 2.918, 7.887], [9.285, 6.987, 6.199], [3.149, 9.836, 8.756], [7.978, 3.791, 10.68], [9.59, 3.572, 8.525], [6.321, 9.27, 5.266], [5.165, 0.89, 11.531], [9.541, 9.507, 8.107], [2.009, 1.196, 10.738], [3.066, 2.214, 5.965], [1.903, 3.899, 10.066], [0.346, 6.641, 5.807], [6.616, 1.363, 19.4], [6.484, 5.362, 17.567], [10.119, 8.558, 20.575], [3.096, 0.793, 23.303], [6.715, 0.411, 21.179], [8.345, 9.884, 22.824], [10.044, 1.872, 19.389], [6.594, 7.479, 24.837], [3.327, 1.962, 19.425], [2.728, 9.285, 15.082], [4.719, 0.106, 19.372], [6.527, 2.0, 15.813], [10.095, 6.04, 23.314], [3.091, 4.666, 24.788], [8.349, 3.376, 24.41], [2.916, 0.739, 17.508], [4.847, 8.627, 24.408], [5.772, 7.073, 14.048], [1.347, 7.156, 23.022], [4.844, 1.911, 23.017], [4.846, 7.158, 23.019], [3.093, 9.917, 24.771], [8.116, 2.692, 19.793], [8.42, 9.475, 20.838], [5.237, 2.728, 19.991], [5.049, 0.38, 15.254], [10.109, 0.665, 21.144], [10.065, 5.862, 21.2], [10.094, 7.478, 24.837], [3.096, 6.04, 23.314], [3.754, 3.098, 17.683], [1.388, 4.975, 20.597], [1.34, 2.435, 18.469], [2.886, 3.539, 20.553], [6.595, 6.043, 23.311], [2.267, 2.625, 16.622], [10.099, 2.226, 24.831], [2.921, 8.624, 20.909], [8.346, 8.63, 24.409], [5.363, 8.521, 16.645], [8.35, 4.635, 22.831], [1.35, 1.91, 23.012], [1.341, 9.882, 22.824], [2.72, 8.559, 17.668], [6.598, 9.922, 24.78], [3.213, 5.929, 21.237], [4.851, 9.883, 22.825], [10.1, 4.668, 24.788], [3.224, 6.619, 17.818], [3.096, 2.223, 24.837], [0.114, 0.276, 15.662], [10.382, 3.578, 20.339], [4.841, 4.632, 22.831], [4.845, 3.376, 24.412], [0.23, 0.158, 12.891], [6.596, 4.669, 24.782], [4.73, 4.642, 20.656], [8.489, 4.661, 20.586], [1.23, 9.753, 20.743], [6.58, 5.368, 21.215], [8.344, 7.159, 23.02], [10.097, 0.791, 23.304], [6.595, 2.229, 24.833], [1.346, 8.626, 24.408], [6.595, 0.793, 23.305], [3.098, 7.476, 24.84], [10.095, 9.92, 24.779], [8.347, 1.91, 23.017], [6.174, 0.909, 17.478], [2.657, 0.779, 20.986], [1.348, 3.375, 24.41], [1.346, 4.631, 22.829], [8.35, 1.812, 15.048], [6.744, 3.598, 16.883], [8.251, 9.481, 16.482], [7.281, 6.822, 16.422], [10.116, 7.752, 17.456], [7.905, 5.42, 18.889], [9.601, 5.038, 16.385], [1.113, 3.762, 14.024], [1.451, 9.915, 13.929], [0.287, 5.27, 13.89], [7.046, 8.219, 15.023], [4.854, 5.439, 18.79], [6.783, 8.279, 20.73], [0.358, 2.815, 15.374], [8.385, 0.007, 19.138], [2.528, 4.153, 15.091], [9.853, 9.634, 17.498], [7.262, 9.647, 13.961], [4.07, 0.967, 12.764], [8.294, 6.659, 13.97], [6.92, 6.26, 12.898], [9.476, 1.575, 17.404], [4.212, 9.88, 17.127], [1.949, 8.416, 12.541], [4.859, 8.82, 20.722], [10.092, 6.458, 15.401], [1.916, 6.473, 16.028], [0.677, 10.421, 18.85], [5.132, 2.73, 14.566]]}, "structure_after_r2SCAN": {"cell_angstrom": [10.5, 10.5, 30.0], "elements": "O O Si O O O O O O Si Si O Si Si Si O O O Si O O O Si O O O Si Si O O Si O O O Si O Si O O Si O O O O O Si O Si O Si Si O O Si Si Si O O O O O Si O O O O Si Si O O O O Hf Hf O Hf O O Hf O Hf O O Hf Hf O Hf O Hf O O O O O O Hf O O O O O Hf O Hf O O Hf Hf O O Hf O O O O O O O O O Hf O O O O Hf O O Hf Hf Hf O O Hf O Hf Hf O O O O O Hf O O O O O O O O Al U O U O O O O O U O O O Al O U O U U O O O", "tags": "10000100011111010100010000011110100100011101110110011100100100010010101011121212111122212122221111112211112121212221212212112212111122222222112211111111111111111111111111111", "positions_angstrom": [[5.421, 4.269, 10.159], [2.27, 1.735, 8.35], [4.449, 5.534, 6.153], [8.019, 7.15, 5.16], [8.524, 3.012, 6.384], [10.241, 5.248, 10.405], [5.318, 6.712, 5.412], [0.569, 9.319, 8.6], [6.514, 10.289, 7.65], [2.995, 0.826, 9.47], [2.798, 7.272, 12.075], [5.666, 8.592, 9.518], [1.413, 2.741, 11.027], [4.118, 1.679, 14.161], [6.81, 8.898, 8.468], [4.272, 6.085, 16.094], [5.598, 1.404, 5.787], [8.321, 9.054, 9.094], [6.651, 0.181, 6.052], [6.735, 7.722, 7.358], [9.37, 0.597, 7.804], [1.638, 6.173, 18.714], [8.494, 4.187, 7.497], [1.124, 5.967, 8.276], [9.398, 8.479, 6.851], [2.342, 7.92, 7.129], [1.857, 1.486, 6.762], [9.491, 3.815, 10.131], [4.476, 1.131, 10.031], [3.093, 6.382, 13.446], [9.662, 2.01, 15.616], [7.057, 4.287, 8.198], [6.521, 4.761, 12.552], [2.818, 5.676, 6.059], [5.484, 4.293, 8.542], [1.649, 3.18, 12.553], [4.62, 2.615, 6.285], [8.17, 0.663, 5.615], [8.886, 5.684, 7.081], [5.633, 8.465, 11.118], [-0.087, 8.547, 14.78], [6.83, 7.52, 11.569], [1.88, 10.378, 6.53], [4.191, 7.856, 11.538], [10.311, 2.612, 10.818], [1.271, 5.453, 9.849], [4.791, 5.529, 7.748], [3.045, 5.945, 15.005], [5.777, 10.007, 11.651], [1.972, 9.331, 7.764], [1.638, 6.504, 6.809], [4.54, 8.389, 18.946], [2.617, 1.709, 14.776], [6.511, 3.774, 11.295], [9.27, 1.555, 6.48], [6.573, 7.714, 5.738], [2.077, 6.448, 10.864], [0.367, 1.914, 6.203], [4.869, 4.063, 5.553], [6.179, 2.219, 11.691], [4.868, 2.918, 7.887], [9.285, 6.987, 6.199], [3.149, 9.836, 8.756], [8.004, 3.804, 10.686], [9.59, 3.572, 8.525], [6.321, 9.27, 5.266], [5.164, 0.982, 11.481], [9.541, 9.507, 8.107], [2.054, 1.256, 10.752], [3.066, 2.214, 5.965], [1.944, 3.956, 10.028], [0.346, 6.641, 5.807], [6.446, 1.797, 19.221], [6.232, 5.716, 17.33], [9.915, 8.958, 20.446], [2.879, 1.202, 23.147], [6.486, 0.798, 21.001], [8.128, 10.294, 22.668], [9.871, 2.255, 19.23], [6.377, 7.889, 24.681], [3.145, 2.367, 19.281], [2.691, 9.542, 14.958], [4.568, 0.537, 19.181], [6.445, 2.332, 15.634], [9.878, 6.45, 23.158], [2.874, 5.076, 24.632], [8.132, 3.785, 24.254], [2.781, 1.03, 17.357], [4.63, 9.037, 24.252], [5.759, 7.239, 13.976], [1.13, 7.566, 22.866], [4.627, 2.32, 22.861], [4.629, 7.568, 22.863], [2.876, 10.326, 24.615], [7.948, 3.077, 19.652], [8.213, 9.88, 20.688], [5.066, 3.156, 19.825], [4.984, 0.646, 15.137], [9.932, 1.062, 20.989], [9.846, 6.255, 21.037], [9.877, 7.888, 24.681], [2.878, 6.449, 23.158], [3.589, 3.422, 17.534], [1.173, 5.376, 20.451], [1.203, 2.741, 18.337], [2.681, 3.928, 20.396], [6.378, 6.452, 23.155], [2.125, 2.86, 16.461], [9.882, 2.635, 24.675], [2.72, 8.953, 20.717], [8.129, 9.04, 24.253], [5.128, 8.737, 16.45], [8.133, 5.044, 22.675], [1.132, 2.32, 22.856], [1.124, 10.292, 22.668], [2.562, 8.914, 17.544], [6.381, 10.332, 24.624], [2.997, 6.314, 21.095], [4.634, 10.293, 22.669], [9.883, 5.078, 24.632], [3.069, 6.964, 17.697], [2.878, 2.632, 24.681], [0.04, 0.606, 15.575], [10.197, 3.99, 20.116], [4.624, 5.042, 22.676], [4.628, 3.785, 24.256], [0.106, 0.302, 12.806], [6.379, 5.079, 24.626], [4.534, 5.057, 20.514], [8.271, 5.057, 20.41], [1.048, 10.108, 20.608], [6.373, 5.785, 21.074], [8.127, 7.569, 22.864], [9.88, 1.201, 23.148], [6.378, 2.638, 24.677], [1.129, 9.036, 24.252], [6.378, 1.203, 23.149], [2.881, 7.886, 24.684], [9.878, 10.33, 24.623], [8.13, 2.32, 22.861], [6.086, 1.284, 17.315], [2.56, 1.092, 20.875], [1.131, 3.784, 24.254], [1.129, 5.04, 22.673], [8.268, 2.128, 14.857], [6.612, 3.963, 16.66], [8.13, 9.821, 16.355], [7.265, 7.146, 16.366], [9.934, 8.087, 17.42], [7.607, 5.73, 18.727], [9.638, 5.282, 16.3], [1.083, 4.055, 13.895], [1.376, 10.119, 13.806], [0.297, 5.592, 13.837], [6.948, 8.5, 14.907], [4.646, 5.879, 18.667], [6.554, 8.708, 20.629], [0.277, 3.111, 15.212], [8.245, 0.406, 18.971], [2.476, 4.395, 15.018], [9.71, 9.972, 17.377], [7.28, 9.896, 13.844], [4.018, 1.082, 12.671], [8.284, 6.91, 13.933], [6.935, 6.392, 12.863], [9.332, 1.928, 17.234], [4.065, 10.174, 16.952], [1.872, 8.538, 12.508], [4.649, 9.368, 20.578], [10.038, 6.75, 15.352], [1.925, 6.747, 15.92], [0.538, 10.758, 18.708], [5.016, 2.989, 14.388]]}, "run_times": ["melt and quench of 2 cells with the learned potential PET-MAD, 64 runs (173 atoms): 2,999 to 6,741 s each on 4 vCPUs (AMD EPYC, Intel Xeon).", "r²SCAN relaxation, 126 runs (173 atoms): 633 to 6,068 s each on 16 vCPUs (AMD EPYC, Intel Xeon).", "HSE06 single point, 4 runs (173 atoms): 687 to 966 s each on 16 vCPUs (AMD EPYC, Intel Xeon)."]}